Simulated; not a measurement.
{"formula": "BiAsO4", "space_group": "P2_1/c", "property": "point defect", "of": {"defect": "V on Bi's site"}, "method": {"name": "HSE06 supercell at one k-point, with the atoms held where r²SCAN left them after a search in PBEsol, and corrected for its size", "program": "VASP 6.6.1, with our DFT code for the band gap and the permittivities, and pydefect 0.10.1 for the correction", "known_error": "Twelve levels of V to Ni in five semiconductors, none an oxide or halide, lay 0.2 eV too near the valence band on average and up to 0.75."}, "notes": ["Charges from +2 to −4 were calculated, in a supercell of 72 atoms whose images lie 9.9 Å apart. There, at one mean-value k-point, away from Γ, VASP relaxed 43 defect structures with PBEsol, and then, with r²SCAN, the best at each charge that the defect held. A relaxation stops, often at its first step in the second functional, once it is predicted to gain under 4 meV more in the first or 8 meV in the second, and that gain is counted. One that runs out of steps may have up to 50 meV left. The size correction (after Kumagai and Oba) uses a static permittivity of 23 to 73 by axis.", "Only the nearest neighbours are listed, so longer bonds may be left out.", "The remaining notes are on the crystal's structure and ground state.", "With spin–orbit coupling a gap in r²SCAN is usually too narrow, so it needn't be nearer the real one than the gap without."], "caution": "Some of these results are doubtful; see the notes after them.", "structure": {"cell": {"a": 6.744, "b": 7.206, "c": 8.301, "beta": 126.66}, "sites": [["Bi", "4e", 0.1971, 0.1323, 0.2824], ["As", "4e", 0.3137, 0.6636, 0.202], ["O", "4e", 0.1347, 0.6433, 0.6124], ["O", "4e", 0.1629, 0.5035, 0.2372], ["O", "4e", 0.3599, 0.6018, 0.0267], ["O", "4e", 0.3878, 0.2076, 0.1084]], "relaxed_in": "r²SCAN", "starting_structure": "a measured one from the Crystallography Open Database"}, "values": {"host_band_gap_eV": 4.82, "stable_charges": null, "transition_levels": [{"charges": "+2/+1", "above_valence_band_eV": 0.83, "below_conduction_band_eV": 3.99}, {"charges": "+1/0", "above_valence_band_eV": 1.58, "below_conduction_band_eV": 3.24}, {"charges": "0/-1", "above_valence_band_eV": 3.15, "below_conduction_band_eV": 1.66}, {"charges": "-1/-3", "above_valence_band_eV": null, "below_conduction_band_eV": null}, {"charges": "-3/-4", "above_valence_band_eV": 4.37, "below_conduction_band_eV": 0.45}]}, "ground_state": {"method": "r²SCAN", "program": "our DFT code", "energy_above_hull_meV_per_atom": 0, "magnetic_order": "none"}, "notes_on_the_results": {"notes": ["VASP then ran HSE06 on seven of the defect's structures and on the perfect cell, with the atoms held. Those are the states that were stable in r²SCAN or might become so, with any other spin that lay lowest in PBEsol but that neither of the two could hold, and the hybrid hasn't tested any other charge. The valence-band top is the perfect cell's highest level, moved by r²SCAN's step from its k-point to the true top, and the gap of 4.8 eV is HSE06's by our DFT code. These values leave out spin–orbit coupling, which narrows the ground state's gap by 0.48 eV.", "The study in r²SCAN has these doubts. The closed shell at a charge of −2 came out unstable beside a stable open one, from whose structure it wasn't started. So a lower form or spin of it may have been missed, and its energy and levels aren't settled. The hybrid ran only on its structures, so a level beside a charge of −2 isn't settled here either.", "As the Fermi level rises through the gap, the defect's charge seems to go from +2 to +1, then 0, then −1, then −3, then −4. (+2/+1) lies 0.83 eV above the valence-band top and 3.99 eV below the conduction-band bottom. (+1/0) lies 1.58 eV above the valence-band top and 3.24 eV below the conduction-band bottom. (0/−1) lies 3.15 eV above the valence-band top and 1.66 eV below the conduction-band bottom. (−1/−3) isn't settled, and came out 3.68 eV above the valence-band top and 1.14 eV below the conduction-band bottom. It takes more than one electron at once (negative U), and there the charge −2 lies 0.87 eV higher. (−3/−4) lies 4.37 eV above the valence-band top and 0.45 eV below the conduction-band bottom.", "Counting from the valence-band top, the study from r²SCAN's energies, in the same gap, has (+2/+1) at 1.44 eV; (+1/0) at 1.96 eV; (0/−1) at 3.26 eV; (−1/−3) at 3.30 eV; (−3/−4) at 3.77 eV. Not all of that study's levels are settled.", "At a charge of +2, it has 6 O at 1.85 to 2.06 Å, where Bi had 8 O at 2.32 to 2.69 Å (of which 2 O are now 3.26 to 3.31 Å away), and lies 0.6 Å off the site, and 2 O atoms have moved 0.9 Å towards the defect's site. At a charge of +1, with one unpaired electron and 89% of the atoms' spin on one V, it has 6 O at 1.91 to 2.10 Å, where Bi had 8 O at 2.32 to 2.69 Å (of which 2 O are now 3.22 to 3.27 Å away), and lies 0.6 Å off the site, and one O atom has moved 0.8 Å towards the defect's site. At a charge of 0, with two unpaired electrons and 96% of the atoms' spin on one V, it has 6 O at 1.98 to 2.36 Å, where Bi had 8 O at 2.32 to 2.69 Å (of which 2 O are now 3.10 to 3.13 Å away), and lies 0.5 Å off the site. At a charge of −1, with three unpaired electrons and 97% of the atoms' spin on one V, it has 5 O at 2.04 to 2.22 Å, where Bi had 8 O at 2.32 to 2.69 Å (of which 3 O are now 2.81 to 3.06 Å away), and lies 0.5 Å off the site. At a charge of −3, with one unpaired electron and 85% of the atoms' spin on one V, it has 6 O at 1.61 to 2.19 Å, where Bi had 8 O at 2.32 to 2.69 Å (of which 2 O are now 2.89 to 3.80 Å away), and lies 0.8 Å off the site, and 3 O atoms have moved 2.0 to 2.5 Å off their sites.", "At a charge of −4, HSE06 leaves a force of 0.8 eV/Å, net of any in the perfect cell, on an atom, so that state might gain up to some tenths of an eV by relaxing.", "At a charge of 0 at least one starting structure didn't settle, or rearranged the whole cell, and is left out. Where V has a partly filled d or f shell, its levels are less sure, since its structures and spins come from semilocal functionals, and a hybrid too can misplace such a shell.", "In r²SCAN another spin lay about as low at a charge of −1. The hybrid may not have been run with that spin, so such a charge may be more stable than it seems here.", "In the study in r²SCAN, the last electron at a charge of −4 is bound hardly more deeply, if at all, than one that traps itself in the perfect crystal, which gains 0.97 eV with its self-interaction avoided. So it may belong or pass to the host, and that charge may not be stable. In such a compound of Bi, HSE06's gap may be too wide as well as too narrow, and the levels' depths err with it.", "Another form of this crystal is 1 meV per atom lower, so this one may be unstable to a distortion that this supercell can't hold.", "The remaining notes are on the crystal's structure and ground state.", "Without spin–orbit coupling, a wide gap in r²SCAN of an oxide of Bi is typically within about 10% of the measured edge of absorption."]}, "run_times": {"this_property": ["Our DFT code, r²SCAN single point (24 atoms, 36 k-points): 14 s on 4 vCPUs (AMD EPYC).", "Our DFT code, HSE06 single point with band energies (24 atoms, 20 k-points, bands at 5 k-points): 2.2 min on 16 vCPUs (AMD EPYC).", "Our DFT code, r²SCAN single point with band energies (24 atoms, 60 k-points, bands at 4 k-points): 23 s on 4 vCPUs (AMD EPYC).", "Our DFT code, r²SCAN DFPT Γ-point phonons, permittivity and Born charges with their ground state (24 atoms, 36 k-points, further k-points of its own for the field's response): 76 s on 16 vCPUs (AMD EPYC).", "pydefect, finite-size charge corrections, 50 runs: 2 to 4 s each on 4 vCPUs, summing to 2.0 min.", "Its runs, timed or not, include those on the perfect crystal, and the semilocal search for the defect's structures."]}}